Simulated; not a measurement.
{"material": "amorphous SiO₂/largely crystalline HfO₂ with an oxide layer of 75% Be and 25% Li", "family": "dipole layers between amorphous silica and largely crystalline hafnia", "design": {"dopant": "Li", "codopant": "Be", "share": 75}, "added_cations_1e14_per_cm2": {"Be": 5.44, "Li": 1.81}, "method": "Learned potentials made this structure. NEP89 quenched the two films, and PET-MAD relaxed them, and then, with every mass set to 25 u, melted the middle of the stack at 5000 K, held it at 3200 K for 4.5 ps, cooled it to 1400 K in 9 ps and then to 100 K, and relaxed it. r²SCAN at 500 eV (PAW, Γ point, dipole correction) then relaxed it for up to 12 steps, towards 0.12 eV/Å. Atoms tagged 0 stayed where the potentials put them, and those tagged 2 moved as one body. The undoped stacks' and crystalline oxides' values were calculated beforehand in the DFT code, with the same PAW files. A threshold shift is the vacuum step of a blank, which is the same stack with a layer of HfO₂, less this stack's.", "check_against_measurements": "This method missed its check: for six elements, differences between mean shifts were 0.32 V off, where 0.25 was allowed and predicting no change gives 0.44. That supports a large change's direction, and not its size. The other quantities are unchecked. No measured shift was compared for Be. No measured shift was compared for Li.", "limits": "There is no silicon channel, gate metal or fixed charge, and the layer was put at the interface by hand. The potentials have no explicit long-range electrostatics. PET-MAD's energies favour large dipoles more than r²SCAN's do, so it probably exaggerates differences between layers. The slab's free faces can set its gap. The melt's height is fixed by an assumed volume for each oxide, which the added thickness mostly repeats.", "note": "This is one small glass. Its step scatters from glass to glass by 0.6 to 1.2 V, depending on the layer, so only the mean of many is a prediction. A state's shares are as the DFT code divides it among the atoms, and another division would give other shares.", "zero_of_the_shifts": "The blank only adds HfO₂ to HfO₂, which should shift nothing, yet its vacuum step lies 0.26 ± 0.05 V from that of the stack with no layer, for an unknown cause. So the zero of these shifts is unsure by about that much, and those from the blank were mostly more negative than the measured ones. This layer's mean shift is negative from the blank and positive from the stack with no layer, so the calculation doesn't show which way it moves a threshold.", "threshold_shift_of_all_cells_V": {"mean": -0.21, "standard_error": 0.079, "cells": 128, "mean_from_the_stack_with_no_layer": 0.055}, "r2SCAN": {"vacuum_step_hafnia_less_silica_eV": -0.672, "slab_gap_eV": 4.461, "highest_filled_state_shares": {"O": 0.95, "Si": 0.0, "Hf": 0.04, "Li": 0.0, "Be": 0.0}, "lowest_empty_state_shares": {"O": 0.41, "Si": 0.02, "Hf": 0.56, "Li": 0.0, "Be": 0.01}, "threshold_shift_V": -1.119, "largest_force_left_eV_per_angstrom": 0.113, "dopants": {"Be": {"effective_coordination_number": 3.09, "oxygen_bond_angstrom": 1.57, "share_of_its_oxygens_on_Si": 0.25, "share_of_its_oxygens_on_Hf": 0.75}, "Li": {"effective_coordination_number": 3.25, "oxygen_bond_angstrom": 1.972, "share_of_its_oxygens_on_Si": 0.43, "share_of_its_oxygens_on_Hf": 0.57}}, "Si_O_Si_bridges": 45, "oxygens_on_one_Si": 6, "O_O_bonds": 0}, "structure_from_the_learned_potentials": {"cell_angstrom": [10.5, 10.5, 28.0], "elements": "O O Si O Si O Si O O O O Si O Si O O Si O O O O O O Si O O O O Si O O O Si Si Si O O Si O O Si O Si O O Si Si O O Si O Si Si O Si Si O O O O O O O O O O O Si O O Si Si Hf O O Hf O Hf Hf O O O O O O Hf O Hf O O O O O Hf Hf O Hf Hf O O Hf Hf O O Hf Hf Hf O O Hf O Hf O O O O O O Hf Hf O O O Hf O Hf O O O O O O O O O O O O Hf O O O Hf Hf O Li O Be O Li Be Be Be O O O Be O Be", "tags": "111000110001001010101111110011110111101001001100010100001011100110110101222222112212222211212222122111211211212111222212121211211121111121121121111111111111111", "positions_angstrom": [[8.671, 4.518, 12.832], [3.646, 5.425, 10.252], [0.405, 6.338, 11.043], [10.055, 2.446, 9.179], [4.059, 4.326, 6.229], [10.076, 6.903, 8.02], [3.262, 6.435, 11.501], [7.329, 1.307, 12.42], [9.13, 8.247, 6.142], [6.52, 6.773, 7.983], [8.006, 0.011, 6.074], [4.372, 9.118, 10.824], [5.602, 4.932, 6.163], [1.937, 6.441, 5.921], [1.003, 7.372, 9.958], [5.473, 0.71, 6.811], [7.272, 5.139, 12.268], [7.048, 4.171, 8.215], [6.204, 3.974, 12.765], [9.766, 10.467, 7.927], [8.819, 0.412, 10.37], [5.477, 8.326, 9.946], [3.841, 0.064, 10.25], [2.842, 1.242, 9.687], [5.28, 3.429, 9.74], [9.777, 7.119, 11.892], [3.003, 5.303, 5.383], [2.064, 6.485, 7.546], [8.532, 0.286, 11.953], [8.092, 3.206, 10.441], [2.884, 2.879, 9.952], [8.031, 4.864, 15.753], [3.913, 1.186, 6.655], [8.28, 7.742, 11.72], [6.798, 3.974, 9.77], [7.305, 6.753, 12.634], [1.723, 5.951, 11.906], [9.46, 9.825, 6.437], [6.894, 5.308, 10.685], [7.665, 1.368, 8.268], [1.809, 9.397, 6.178], [7.99, 7.754, 10.108], [6.841, 5.403, 7.16], [6.835, 9.361, 8.187], [8.155, 9.247, 12.292], [9.71, 3.477, 10.366], [6.793, 7.977, 9.042], [0.389, 10.054, 5.653], [3.007, 0.001, 5.946], [3.277, 1.647, 13.974], [3.948, 2.685, 5.936], [3.814, 4.092, 9.339], [1.074, 7.456, 8.381], [0.328, 6.162, 5.616], [9.141, 1.09, 8.943], [9.542, 6.713, 6.494], [2.627, 2.953, 14.673], [3.537, 4.511, 7.709], [2.2, 1.427, 12.713], [4.865, 1.95, 13.511], [10.217, 5.005, 10.323], [3.166, 1.264, 8.101], [1.465, 8.93, 7.741], [0.023, 2.887, 11.74], [3.216, 7.983, 10.975], [2.218, 7.992, 5.416], [10.07, 0.573, 12.549], [6.437, 2.391, 13.348], [8.254, 5.712, 6.38], [1.367, 0.883, 10.384], [6.946, 0.243, 7.317], [0.852, 1.343, 11.869], [9.852, 8.758, 22.18], [2.849, 2.261, 20.611], [8.098, 4.665, 22.607], [8.101, 0.851, 21.092], [9.847, 2.263, 20.608], [4.6, 0.851, 21.095], [4.478, 8.308, 13.869], [8.092, 1.052, 19.03], [2.849, 7.509, 20.595], [1.101, 9.903, 22.612], [5.511, 9.193, 15.429], [8.104, 9.907, 22.613], [9.851, 4.982, 20.792], [6.351, 8.76, 22.184], [6.349, 10.236, 20.802], [1.102, 6.097, 21.075], [6.211, 0.759, 16.778], [7.869, 3.383, 18.002], [4.597, 9.907, 22.617], [1.163, 6.274, 18.977], [9.856, 7.509, 20.592], [2.851, 3.514, 22.193], [6.35, 3.518, 22.188], [8.098, 2.221, 22.564], [2.932, 2.28, 18.449], [9.849, 3.516, 22.19], [9.852, 10.236, 20.796], [1.171, 5.661, 14.97], [1.516, 7.575, 15.58], [4.286, 5.134, 17.26], [4.602, 2.219, 22.568], [3.311, 0.245, 14.774], [6.596, 7.606, 18.464], [1.101, 0.85, 21.09], [9.703, 2.219, 18.421], [0.906, 8.764, 18.473], [1.1, 7.461, 22.55], [10.005, 7.304, 18.49], [1.101, 4.659, 22.608], [1.132, 3.928, 15.717], [6.162, 6.366, 17.024], [4.436, 6.274, 18.973], [6.351, 4.983, 20.787], [8.103, 7.467, 22.546], [6.346, 2.262, 20.608], [2.852, 4.98, 20.794], [4.442, 10.215, 17.044], [8.101, 6.1, 21.073], [4.853, 3.422, 18.216], [4.602, 4.664, 22.609], [8.174, 6.32, 18.977], [2.85, 8.758, 22.183], [8.16, 10.079, 15.207], [9.531, 9.611, 16.495], [1.096, 2.216, 22.565], [2.835, 6.564, 16.85], [9.782, 1.06, 16.85], [5.191, 4.818, 15.484], [6.352, 7.512, 20.594], [2.609, 8.095, 14.014], [1.078, 1.623, 18.984], [2.767, 0.932, 17.026], [8.229, 8.712, 17.926], [2.503, 3.884, 17.282], [4.604, 7.466, 22.546], [4.933, 9.384, 12.325], [6.407, 2.066, 18.41], [2.85, 10.234, 20.799], [10.124, 7.503, 16.461], [4.581, 0.962, 18.899], [4.601, 6.098, 21.073], [2.743, 7.775, 18.494], [4.794, 8.767, 18.368], [8.927, 1.435, 15.093], [4.296, 6.409, 12.768], [8.648, 4.325, 17.068], [2.841, 8.97, 16.642], [4.507, 4.705, 13.801], [2.138, 10.302, 15.895], [8.424, 3.799, 14.705], [6.575, 5.352, 15.934], [9.992, 3.233, 14.51], [10.162, 3.905, 17.223], [0.768, 9.635, 15.465], [6.733, 10.19, 15.68], [7.414, 2.58, 14.603], [9.87, 3.6, 13.056]]}, "structure_after_r2SCAN": {"cell_angstrom": [10.5, 10.5, 28.0], "elements": "O O Si O Si O Si O O O O Si O Si O O Si O O O O O O Si O O O O Si O O O Si Si Si O O Si O O Si O Si O O Si Si O O Si O Si Si O Si Si O O O O O O O O O O O Si O O Si Si Hf O O Hf O Hf Hf O O O O O O Hf O Hf O O O O O Hf Hf O Hf Hf O O Hf Hf O O Hf Hf Hf O O Hf O Hf O O O O O O Hf Hf O O O Hf O Hf O O O O O O O O O O O O Hf O O O Hf Hf O Li O Be O Li Be Be Be O O O Be O Be", "tags": "111000110001001010101111110011110111101001001100010100001011100110110101222222112212222211212222122111211211212111222212121211211121111121121121111111111111111", "positions_angstrom": [[8.716, 4.423, 12.798], [3.675, 5.408, 10.259], [0.429, 6.309, 11.035], [10.055, 2.446, 9.179], [4.059, 4.326, 6.229], [10.076, 6.903, 8.02], [3.288, 6.423, 11.526], [7.344, 1.241, 12.387], [9.13, 8.247, 6.142], [6.52, 6.773, 7.983], [8.006, 0.011, 6.074], [4.364, 9.093, 10.829], [5.602, 4.932, 6.163], [1.937, 6.441, 5.921], [1.003, 7.359, 9.952], [5.473, 0.71, 6.811], [7.315, 5.058, 12.278], [7.048, 4.171, 8.215], [6.247, 3.888, 12.796], [9.766, 10.467, 7.927], [8.829, 0.381, 10.351], [5.484, 8.328, 9.949], [3.833, 0.042, 10.24], [2.843, 1.224, 9.683], [5.277, 3.384, 9.715], [9.8, 7.089, 11.878], [3.003, 5.303, 5.383], [2.064, 6.485, 7.546], [8.549, 0.224, 11.931], [8.09, 3.163, 10.426], [2.882, 2.86, 9.955], [8.12, 4.629, 15.842], [3.913, 1.186, 6.655], [8.292, 7.676, 11.716], [6.793, 3.934, 9.766], [7.365, 6.666, 12.638], [1.744, 5.898, 11.874], [9.46, 9.825, 6.437], [6.88, 5.243, 10.708], [7.665, 1.368, 8.268], [1.809, 9.397, 6.178], [7.986, 7.706, 10.102], [6.841, 5.403, 7.16], [6.835, 9.361, 8.187], [8.165, 9.192, 12.263], [9.706, 3.461, 10.379], [6.793, 7.977, 9.042], [0.389, 10.054, 5.653], [3.007, 0.001, 5.946], [3.297, 1.46, 13.873], [3.948, 2.685, 5.936], [3.815, 4.079, 9.348], [1.074, 7.456, 8.381], [0.328, 6.162, 5.616], [9.141, 1.09, 8.943], [9.542, 6.713, 6.494], [2.609, 2.604, 14.752], [3.537, 4.511, 7.709], [2.24, 1.39, 12.592], [4.884, 1.813, 13.486], [10.228, 4.978, 10.316], [3.166, 1.264, 8.101], [1.465, 8.93, 7.741], [0.034, 2.834, 11.729], [3.207, 7.96, 10.949], [2.218, 7.992, 5.416], [10.098, 0.502, 12.512], [6.454, 2.294, 13.35], [8.254, 5.712, 6.38], [1.347, 0.848, 10.316], [6.946, 0.243, 7.317], [0.852, 1.292, 11.808], [10.012, 8.437, 22.21], [3.009, 1.94, 20.642], [8.258, 4.344, 22.637], [8.261, 0.529, 21.122], [10.007, 1.942, 20.639], [4.76, 0.529, 21.125], [4.219, 8.549, 13.976], [8.249, 0.771, 19.064], [3.009, 7.187, 20.625], [1.26, 9.581, 22.642], [5.617, 9.123, 15.398], [8.264, 9.586, 22.643], [10.011, 4.66, 20.822], [6.511, 8.438, 22.214], [6.509, 9.914, 20.833], [1.262, 5.775, 21.105], [6.382, 0.521, 16.844], [7.983, 3.124, 18.07], [4.757, 9.585, 22.648], [1.297, 5.944, 19.009], [10.016, 7.188, 20.622], [3.011, 3.193, 22.223], [6.51, 3.196, 22.218], [8.258, 1.9, 22.594], [3.071, 1.956, 18.448], [10.009, 3.194, 22.221], [10.012, 9.914, 20.827], [1.27, 5.392, 15.06], [1.614, 7.329, 15.652], [4.388, 4.812, 17.273], [4.762, 1.898, 22.598], [3.284, -0.055, 14.489], [6.787, 7.291, 18.508], [1.26, 0.528, 21.121], [9.839, 1.95, 18.461], [1.198, 8.412, 18.384], [1.26, 7.139, 22.581], [10.188, 7.007, 18.512], [1.261, 4.338, 22.639], [1.183, 3.664, 15.771], [6.266, 6.11, 17.063], [4.564, 5.92, 19.006], [6.51, 4.661, 20.817], [8.263, 7.145, 22.576], [6.506, 1.94, 20.638], [3.012, 4.658, 20.825], [4.662, 9.909, 17.156], [8.261, 5.778, 21.103], [4.963, 3.106, 18.241], [4.762, 4.342, 22.639], [8.353, 6.011, 18.977], [3.01, 8.436, 22.213], [8.281, 9.879, 15.204], [9.611, 9.368, 16.514], [1.256, 1.895, 22.595], [2.979, 6.276, 16.886], [9.875, 0.828, 16.868], [5.292, 4.547, 15.506], [6.512, 7.191, 20.624], [2.427, 7.839, 13.957], [1.23, 1.295, 18.97], [3.011, 0.62, 16.959], [8.365, 8.455, 17.987], [2.607, 3.566, 17.31], [4.764, 7.144, 22.576], [4.882, 9.373, 12.335], [6.556, 1.804, 18.475], [3.01, 9.912, 20.829], [10.205, 7.256, 16.494], [4.728, 0.651, 18.946], [4.761, 5.777, 21.104], [2.963, 7.423, 18.542], [4.937, 8.43, 18.44], [8.968, 1.232, 15.143], [4.305, 6.434, 12.781], [8.741, 4.101, 17.159], [3.17, 8.681, 16.409], [4.654, 4.827, 13.793], [2.326, 10.031, 15.885], [8.472, 3.576, 14.794], [6.66, 5.112, 15.965], [10.008, 3.061, 14.518], [10.256, 3.661, 17.292], [0.906, 9.412, 15.612], [6.854, 10.041, 15.664], [7.433, 2.407, 14.614], [9.894, 3.51, 13.078]]}, "run_times": ["melt and quench of 2 cells with the learned potential PET-MAD, 64 runs (159 atoms): 2,230 to 5,603 s each on 4 vCPUs (AMD EPYC, Intel Xeon).", "r²SCAN relaxation, 128 runs (159 atoms): 107 to 1,411 s each on 16 vCPUs (AMD EPYC, Intel Xeon).", "HSE06 single point, 4 runs (159 atoms): 487 to 757 s each on 16 vCPUs (AMD EPYC, Intel Xeon)."]}